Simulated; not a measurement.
{"formula": "SrTi4(PO4)6", "space_group": "R-3", "property": "shifts of the vibrations at Γ with pressure", "method": {"name": "harmonic modes at Γ, from force constants by perturbation theory in r²SCAN, in cells with 2% less and more volume, with the shape and atoms relaxed", "program": "The DFT code, with our own scripts for the modes and their slopes", "known_error": "In our tests on 14 insulators without moments, half of 62 measured slopes, all under 10 cm⁻¹ per GPa, were met within 0.4, and nine in ten within 1.1."}, "notes": ["A Grüneisen parameter is −d ln ν/d ln V, and a slope is that times the frequency over the bulk modulus, both at zero pressure and 0 K.", "In our tests, two codes' Grüneisen parameters differed by up to 0.15 for lines above 170 cm⁻¹, and mostly by up to 0.4 for those from 90 to 150, and none under 90 was compared. For a line near 90 cm⁻¹ that pressure softens fast, they were −5.9 and −4.4.", "Polar modes are taken at their transverse frequencies.", "The remaining notes are on the crystal's structure and ground state.", "In a wide-gap oxide of Ti, V, Nb, Ta, Mo or W, the gap in r²SCAN is typically 0 to 15% below the measured edge of absorption, by our tests."], "values": {"highest_mode_slope_cm-1_per_GPa": 4.3, "highest_mode_gruneisen_parameter": 0.22, "least_gruneisen_parameter_of_modes_from_50_cm-1": -2.2, "modes": [{"frequency_cm-1": 52, "symmetry": "Eu", "allowed_in": "infrared", "gruneisen_parameter": -1.2, "slope_cm-1_per_GPa": -1.0, "kinetic_energy_and_motion": "Sr 73%, O 22%"}, {"frequency_cm-1": 88, "symmetry": "Eg", "allowed_in": "Raman", "gruneisen_parameter": 1.5, "slope_cm-1_per_GPa": 2.1, "kinetic_energy_and_motion": "O 89%; turns PO₄ groups"}, {"frequency_cm-1": 123, "symmetry": "Eu", "allowed_in": "infrared", "gruneisen_parameter": -0.2, "slope_cm-1_per_GPa": -0.5, "kinetic_energy_and_motion": "O 75%"}, {"frequency_cm-1": 137, "symmetry": "Au", "allowed_in": "infrared", "gruneisen_parameter": -2.2, "slope_cm-1_per_GPa": -4.7, "kinetic_energy_and_motion": "O 65%, Sr 20%"}, {"frequency_cm-1": 141, "symmetry": "Ag", "allowed_in": "Raman", "gruneisen_parameter": -0.2, "slope_cm-1_per_GPa": -0.4, "kinetic_energy_and_motion": "O 75%, Ti 24%; turns PO₄ groups"}, {"frequency_cm-1": 150, "symmetry": "Eg", "allowed_in": "Raman", "gruneisen_parameter": 0.0, "slope_cm-1_per_GPa": -0.1, "kinetic_energy_and_motion": "O 82%"}, {"frequency_cm-1": 169, "symmetry": "Au", "allowed_in": "infrared", "gruneisen_parameter": 1.0, "slope_cm-1_per_GPa": 2.6, "kinetic_energy_and_motion": "O 69%, P 22%; shifts PO₄ groups"}, {"frequency_cm-1": 169, "symmetry": "Eg", "allowed_in": "Raman", "gruneisen_parameter": 0.0, "slope_cm-1_per_GPa": 0.1, "kinetic_energy_and_motion": "Ti 44%, O 37%, P 19%"}, {"frequency_cm-1": 170, "symmetry": "Ag", "allowed_in": "Raman", "gruneisen_parameter": 4.22, "slope_cm-1_per_GPa": 11.4, "kinetic_energy_and_motion": "O 84%; turns PO₄ groups"}, {"frequency_cm-1": 180, "symmetry": "Eu", "allowed_in": "infrared", "gruneisen_parameter": 0.3, "slope_cm-1_per_GPa": 0.8, "kinetic_energy_and_motion": "O 52%, Ti 32%"}, {"frequency_cm-1": 183, "symmetry": "Ag", "allowed_in": "Raman", "gruneisen_parameter": 1.31, "slope_cm-1_per_GPa": 3.8, "kinetic_energy_and_motion": "O 57%, P 28%, Ti 16%; shifts PO₄ groups"}, {"frequency_cm-1": 186, "symmetry": "Au", "allowed_in": "infrared", "gruneisen_parameter": 0.82, "slope_cm-1_per_GPa": 2.4, "kinetic_energy_and_motion": "Sr 51%, O 41%"}, {"frequency_cm-1": 196, "symmetry": "Ag", "allowed_in": "Raman", "gruneisen_parameter": 1.35, "slope_cm-1_per_GPa": 4.2, "kinetic_energy_and_motion": "O 54%, Ti 24%, P 22%"}, {"frequency_cm-1": 199, "symmetry": "Eg", "allowed_in": "Raman", "gruneisen_parameter": 0.26, "slope_cm-1_per_GPa": 0.8, "kinetic_energy_and_motion": "O 66%, Ti 19%"}, {"frequency_cm-1": 219, "symmetry": "Eg", "allowed_in": "Raman", "gruneisen_parameter": 0.7, "slope_cm-1_per_GPa": 2.4, "kinetic_energy_and_motion": "O 77%, P 19%; shifts PO₄ groups"}, {"frequency_cm-1": 234, "symmetry": "Au", "allowed_in": "infrared", "gruneisen_parameter": 2.0, "slope_cm-1_per_GPa": 7.4, "kinetic_energy_and_motion": "O 95%; turns PO₄ groups"}, {"frequency_cm-1": 236, "symmetry": "Ag", "allowed_in": "Raman", "gruneisen_parameter": 1.11, "slope_cm-1_per_GPa": 4.2, "kinetic_energy_and_motion": "O 78%; shifts PO₄ groups"}, {"frequency_cm-1": 242, "symmetry": "Eu", "allowed_in": "infrared", "gruneisen_parameter": -0.03, "slope_cm-1_per_GPa": -0.1, "kinetic_energy_and_motion": "O 72%, Ti 20%"}, {"frequency_cm-1": 256, "symmetry": "Eu", "allowed_in": "infrared", "gruneisen_parameter": 0.57, "slope_cm-1_per_GPa": 2.3, "kinetic_energy_and_motion": "O 81%"}, {"frequency_cm-1": 280, "symmetry": "Eg", "allowed_in": "Raman", "gruneisen_parameter": 1.42, "slope_cm-1_per_GPa": 6.3, "kinetic_energy_and_motion": "O 88%; turns PO₄ groups"}, {"frequency_cm-1": 290, "symmetry": "Eu", "allowed_in": "infrared", "gruneisen_parameter": 1.0, "slope_cm-1_per_GPa": 4.6, "kinetic_energy_and_motion": "O 90%; turns PO₄ groups"}, {"frequency_cm-1": 292, "symmetry": "Ag", "allowed_in": "Raman", "gruneisen_parameter": 0.47, "slope_cm-1_per_GPa": 2.2, "kinetic_energy_and_motion": "O 51%, Ti 44%"}, {"frequency_cm-1": 294, "symmetry": "Au", "allowed_in": "infrared", "gruneisen_parameter": 0.95, "slope_cm-1_per_GPa": 4.4, "kinetic_energy_and_motion": "O 86%"}, {"frequency_cm-1": 295, "symmetry": "Au", "allowed_in": "infrared", "gruneisen_parameter": 0.23, "slope_cm-1_per_GPa": 1.1, "kinetic_energy_and_motion": "O 62%, Ti 32%"}, {"frequency_cm-1": 307, "symmetry": "Ag", "allowed_in": "Raman", "gruneisen_parameter": 0.9, "slope_cm-1_per_GPa": 4.4, "kinetic_energy_and_motion": "O 55%, Ti 42%"}, {"frequency_cm-1": 314, "symmetry": "Eu", "allowed_in": "infrared", "gruneisen_parameter": 0.55, "slope_cm-1_per_GPa": 2.8, "kinetic_energy_and_motion": "O 54%, Ti 43%"}, {"frequency_cm-1": 328, "symmetry": "Au", "allowed_in": "infrared", "gruneisen_parameter": 1.17, "slope_cm-1_per_GPa": 6.1, "kinetic_energy_and_motion": "O 59%, Ti 36%"}, {"frequency_cm-1": 335, "symmetry": "Eg", "allowed_in": "Raman", "gruneisen_parameter": 0.76, "slope_cm-1_per_GPa": 4.0, "kinetic_energy_and_motion": "O 60%, Ti 35%"}, {"frequency_cm-1": 337, "symmetry": "Eu", "allowed_in": "infrared", "gruneisen_parameter": 0.55, "slope_cm-1_per_GPa": 2.9, "kinetic_energy_and_motion": "O 60%, Ti 37%"}, {"frequency_cm-1": 352, "symmetry": "Au", "allowed_in": "infrared", "gruneisen_parameter": 0.35, "slope_cm-1_per_GPa": 1.9, "kinetic_energy_and_motion": "O 61%, Ti 33%"}, {"frequency_cm-1": 354, "symmetry": "Eg", "allowed_in": "Raman", "gruneisen_parameter": 0.73, "slope_cm-1_per_GPa": 4.1, "kinetic_energy_and_motion": "O 67%, Ti 31%"}, {"frequency_cm-1": 372, "symmetry": "Eu", "allowed_in": "infrared", "gruneisen_parameter": 0.47, "slope_cm-1_per_GPa": 2.8, "kinetic_energy_and_motion": "O 95%; bends PO₄ groups"}, {"frequency_cm-1": 392, "symmetry": "Ag", "allowed_in": "Raman", "gruneisen_parameter": 0.79, "slope_cm-1_per_GPa": 4.9, "kinetic_energy_and_motion": "O 81%"}, {"frequency_cm-1": 422, "symmetry": "Eg", "allowed_in": "Raman", "gruneisen_parameter": 0.15, "slope_cm-1_per_GPa": 1.0, "kinetic_energy_and_motion": "O 80%, Ti 17%; bends PO₄ groups"}, {"frequency_cm-1": 426, "symmetry": "Ag", "allowed_in": "Raman", "gruneisen_parameter": 0.13, "slope_cm-1_per_GPa": 0.9, "kinetic_energy_and_motion": "O 98%; bends PO₄ groups"}, {"frequency_cm-1": 430, "symmetry": "Eu", "allowed_in": "infrared", "gruneisen_parameter": 0.53, "slope_cm-1_per_GPa": 3.6, "kinetic_energy_and_motion": "O 93%; bends PO₄ groups"}, {"frequency_cm-1": 438, "symmetry": "Au", "allowed_in": "infrared", "gruneisen_parameter": 0.39, "slope_cm-1_per_GPa": 2.7, "kinetic_energy_and_motion": "O 90%; bends PO₄ groups"}, {"frequency_cm-1": 453, "symmetry": "Ag", "allowed_in": "Raman", "gruneisen_parameter": 0.84, "slope_cm-1_per_GPa": 6.0, "kinetic_energy_and_motion": "O 96%; bends PO₄ groups"}, {"frequency_cm-1": 454, "symmetry": "Eg", "allowed_in": "Raman", "gruneisen_parameter": 0.43, "slope_cm-1_per_GPa": 3.1, "kinetic_energy_and_motion": "O 89%; bends PO₄ groups"}, {"frequency_cm-1": 483, "symmetry": "Au", "allowed_in": "infrared", "gruneisen_parameter": 0.69, "slope_cm-1_per_GPa": 5.3, "kinetic_energy_and_motion": "O 60%, Ti 39%"}, {"frequency_cm-1": 530, "symmetry": "Eg", "allowed_in": "Raman", "gruneisen_parameter": 0.15, "slope_cm-1_per_GPa": 1.2, "kinetic_energy_and_motion": "O 62%, P 37%; bends PO₄ groups"}, {"frequency_cm-1": 534, "symmetry": "Eu", "allowed_in": "infrared", "gruneisen_parameter": 0.2, "slope_cm-1_per_GPa": 1.7, "kinetic_energy_and_motion": "O 64%, P 34%; bends PO₄ groups"}, {"frequency_cm-1": 562, "symmetry": "Au", "allowed_in": "infrared", "gruneisen_parameter": 0.28, "slope_cm-1_per_GPa": 2.5, "kinetic_energy_and_motion": "O 65%, P 32%; bends PO₄ groups"}, {"frequency_cm-1": 567, "symmetry": "Ag", "allowed_in": "Raman", "gruneisen_parameter": 0.39, "slope_cm-1_per_GPa": 3.5, "kinetic_energy_and_motion": "O 66%, P 33%; bends PO₄ groups"}, {"frequency_cm-1": 585, "symmetry": "Au", "allowed_in": "infrared", "gruneisen_parameter": 0.64, "slope_cm-1_per_GPa": 6.0, "kinetic_energy_and_motion": "O 52%, P 37%; bends PO₄ groups"}, {"frequency_cm-1": 586, "symmetry": "Eu", "allowed_in": "infrared", "gruneisen_parameter": 0.44, "slope_cm-1_per_GPa": 4.1, "kinetic_energy_and_motion": "O 50%, P 38%; bends PO₄ groups"}, {"frequency_cm-1": 594, "symmetry": "Ag", "allowed_in": "Raman", "gruneisen_parameter": 0.38, "slope_cm-1_per_GPa": 3.6, "kinetic_energy_and_motion": "O 57%, P 29%; bends PO₄ groups"}, {"frequency_cm-1": 612, "symmetry": "Eg", "allowed_in": "Raman", "gruneisen_parameter": 0.49, "slope_cm-1_per_GPa": 4.8, "kinetic_energy_and_motion": "O 62%, P 25%; bends PO₄ groups"}, {"frequency_cm-1": 628, "symmetry": "Au", "allowed_in": "infrared", "gruneisen_parameter": 0.21, "slope_cm-1_per_GPa": 2.1, "kinetic_energy_and_motion": "O 58%, P 40%; bends PO₄ groups"}, {"frequency_cm-1": 638, "symmetry": "Eg", "allowed_in": "Raman", "gruneisen_parameter": 0.31, "slope_cm-1_per_GPa": 3.1, "kinetic_energy_and_motion": "O 61%, P 31%; bends PO₄ groups"}, {"frequency_cm-1": 652, "symmetry": "Eu", "allowed_in": "infrared", "gruneisen_parameter": 0.26, "slope_cm-1_per_GPa": 2.6, "kinetic_energy_and_motion": "O 66%, P 25%; bends PO₄ groups"}, {"frequency_cm-1": 673, "symmetry": "Ag", "allowed_in": "Raman", "gruneisen_parameter": 0.33, "slope_cm-1_per_GPa": 3.6, "kinetic_energy_and_motion": "O 67%, P 22%; bends PO₄ groups"}, {"frequency_cm-1": 970, "symmetry": "Eu", "allowed_in": "infrared", "gruneisen_parameter": 0.48, "slope_cm-1_per_GPa": 7.3, "kinetic_energy_and_motion": "O 62%, P 37%; stretches P–O antisymmetrically"}, {"frequency_cm-1": 981, "symmetry": "Eg", "allowed_in": "Raman", "gruneisen_parameter": 0.56, "slope_cm-1_per_GPa": 8.7, "kinetic_energy_and_motion": "O 62%, P 38%; stretches P–O antisymmetrically"}, {"frequency_cm-1": 993, "symmetry": "Eu", "allowed_in": "infrared", "gruneisen_parameter": 0.44, "slope_cm-1_per_GPa": 7.0, "kinetic_energy_and_motion": "O 61%, P 39%; stretches P–O antisymmetrically"}, {"frequency_cm-1": 1000, "symmetry": "Eg", "allowed_in": "Raman", "gruneisen_parameter": 0.54, "slope_cm-1_per_GPa": 8.6, "kinetic_energy_and_motion": "O 62%, P 37%; stretches P–O antisymmetrically"}, {"frequency_cm-1": 1001, "symmetry": "Au", "allowed_in": "infrared", "gruneisen_parameter": 0.29, "slope_cm-1_per_GPa": 4.6, "kinetic_energy_and_motion": "O 60%, P 39%; stretches P–O antisymmetrically"}, {"frequency_cm-1": 1001, "symmetry": "Ag", "allowed_in": "Raman", "gruneisen_parameter": 0.25, "slope_cm-1_per_GPa": 3.9, "kinetic_energy_and_motion": "O 59%, P 40%; stretches P–O antisymmetrically"}, {"frequency_cm-1": 1007, "symmetry": "Eg", "allowed_in": "Raman", "gruneisen_parameter": 0.23, "slope_cm-1_per_GPa": 3.7, "kinetic_energy_and_motion": "O 63%, P 37%; stretches P–O antisymmetrically"}, {"frequency_cm-1": 1019, "symmetry": "Ag", "allowed_in": "Raman", "gruneisen_parameter": 0.36, "slope_cm-1_per_GPa": 5.8, "kinetic_energy_and_motion": "O 60%, P 39%; stretches P–O antisymmetrically"}, {"frequency_cm-1": 1020, "symmetry": "Eu", "allowed_in": "infrared", "gruneisen_parameter": 0.27, "slope_cm-1_per_GPa": 4.4, "kinetic_energy_and_motion": "O 63%, P 36%; stretches P–O antisymmetrically"}, {"frequency_cm-1": 1049, "symmetry": "Eu", "allowed_in": "infrared", "gruneisen_parameter": 0.26, "slope_cm-1_per_GPa": 4.2, "kinetic_energy_and_motion": "O 95%; stretches P–O"}, {"frequency_cm-1": 1053, "symmetry": "Eg", "allowed_in": "Raman", "gruneisen_parameter": 0.2, "slope_cm-1_per_GPa": 3.4, "kinetic_energy_and_motion": "O 94%; stretches P–O"}, {"frequency_cm-1": 1054, "symmetry": "Au", "allowed_in": "infrared", "gruneisen_parameter": 0.17, "slope_cm-1_per_GPa": 2.9, "kinetic_energy_and_motion": "O 95%; stretches P–O symmetrically"}, {"frequency_cm-1": 1078, "symmetry": "Ag", "allowed_in": "Raman", "gruneisen_parameter": 0.19, "slope_cm-1_per_GPa": 3.3, "kinetic_energy_and_motion": "O 99%; stretches P–O symmetrically"}, {"frequency_cm-1": 1194, "symmetry": "Au", "allowed_in": "infrared", "gruneisen_parameter": 0.33, "slope_cm-1_per_GPa": 6.2, "kinetic_energy_and_motion": "O 69%, P 30%; stretches P–O antisymmetrically"}, {"frequency_cm-1": 1202, "symmetry": "Au", "allowed_in": "infrared", "gruneisen_parameter": 0.07, "slope_cm-1_per_GPa": 1.2, "kinetic_energy_and_motion": "O 67%, P 33%; stretches P–O antisymmetrically"}, {"frequency_cm-1": 1211, "symmetry": "Ag", "allowed_in": "Raman", "gruneisen_parameter": 0.22, "slope_cm-1_per_GPa": 4.3, "kinetic_energy_and_motion": "O 66%, P 34%; stretches P–O antisymmetrically"}], "bulk_modulus_GPa": 63, "percent_change_of_axes_for_1_percent_of_volume": {"a": 0.48, "c": 0.05}}, "structure": {"cell": {"a": 8.323, "c": 22.684}, "sites": [["Sr", "3a", 0, 0, 0], ["Ti", "6c", 0, 0, 0.1492], ["Ti", "6c", 0, 0, 0.3548], ["P", "18f", 0.003, 0.2856, 0.7482], ["O", "18f", 0.0142, 0.1889, 0.0908], ["O", "18f", 0.0142, 0.8187, 0.1942], ["O", "18f", 0.0716, 0.2179, 0.4002], ["O", "18f", 0.0767, 0.2187, 0.6976]], "relaxed_in": "r²SCAN", "starting_structure": "a calculated one from the Materials Project"}, "ground_state": {"method": "r²SCAN", "program": "dft", "energy_above_hull_meV_per_atom": 0, "magnetic_order": "none"}, "notes_on_the_results": {"notes": ["A separate calculation of its harmonic spectrum, by frozen waves, found no imaginary mode at its own wavevectors."]}, "run_times": {"this_property": ["r²SCAN relaxation in a fixed cell, 5 runs (35 atoms, 98 k-points): from 20 s (4 steps) to 37 s (6 steps) on 16 vCPUs (AMD EPYC), summing to 2.6 min.", "r²SCAN DFPT Γ-point phonons with their ground state, 3 runs (35 atoms, 25 k-points): 56 s to 1.8 min each on 16 vCPUs (Intel Xeon), summing to 4.2 min.", "Together these used 1.8 vCPU-hours."]}}